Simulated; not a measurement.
{"formula": "V4S9Br4", "space_group": "P4/nmm", "property": "orbital make-up of the electronic states", "method": {"name": "r²SCAN+rVV10, with Löwdin's projections of the states", "program": "our DFT code", "known_error": "In our tests on 61 crystals, our DFT code and VASP agreed within 0.05 eV on a centre and 1 point on a share nine times in ten, but another choice of orbitals often changes a share by 10 to 60% of itself, and typically moves a centre by 0.1 eV, or by 0.3 for an early metal's d and 0.7 for a metal's p."}, "notes": ["Our DFT code projects the states on free atoms' orbitals, made orthogonal by Löwdin's method, and our own script averages over energy, so counts and shares are approximate.", "A shell's centre is the mean energy of the middle 80% of its filled states, over all its element's atoms, and its marks are the means around their 10% and 90% points. Its count includes its share of the bonds, so a formally empty shell has one too.", "Energies are from the valence-band top, and states are counted down to −17 eV. A shell may have gaps between its marks, so its centre is a mean and needn't be a level. Weight in a distant band can pull a mark far out, and the centre too.", "The shares of the highest filled and the lowest empty state are means over any states that are degenerate with them. Those within 0.3 eV can differ, since a flatter band nearby can outweigh that state.", "The rest of the states lies in shells that aren't named, such as most elements' outer s, or in no orbital, as between the atoms. Most metals' empty p shells aren't projected on, so their neighbours' counts and shares take in part of that weight.", "These states are calculated without spin–orbit coupling, which would split Br 4p.", "The remaining notes are on the crystal's structure and ground state.", "Without a U, the gap in r²SCAN+rVV10 of a compound with moments on an open d shell can be several times too narrow.", "r²SCAN+rVV10 can choose the wrong magnetic order, or give one to a crystal that really has none."], "caution": "The crystal's structure or ground state is in some doubt; see the notes after the results.", "structure": {"origin_choice": 2, "cell": {"a": 10.92, "c": 7.021}, "sites": [["V", "8j", 0.1111, 0.1111, 0.1252], ["S", "2c", 0.25, 0.25, 0.9777], ["S", "8i", 0.25, 0.0354, 0.3588], ["S", "8i", 0.25, 0.5578, 0.1094], ["Br", "8j", 0.0519, 0.0519, 0.7768]], "relaxed_in": "r²SCAN+rVV10", "starting_structure": "a calculated one from the Materials Project"}, "values": {"filled_shells": {"V 3d": {"electrons_per_atom": 3.8, "centre_eV": -1.9, "lower_mark_eV": null, "upper_mark_eV": -0.1}, "S 3p": {"electrons_per_atom": 4.2, "centre_eV": -3.68, "lower_mark_eV": null, "upper_mark_eV": -1.2}, "Br 4p": {"electrons_per_atom": 5.4, "centre_eV": -2.56, "lower_mark_eV": -4.5, "upper_mark_eV": -1.1}}, "shares_within_0.3_eV_of_the_valence_band_top_percent": {"V 3d": 78, "S 3p": 14, "Br 4p": 6, "the rest": 2}, "shares_within_0.3_eV_of_the_conduction_band_bottom_percent": {"V 3d": 81, "S 3p": 15, "Br 4p": 3, "the rest": 2}, "shares_of_the_highest_filled_state_percent": {"V 3d": 77, "S 3p": 17, "Br 4p": 4, "the rest": 2}, "shares_of_the_lowest_empty_state_percent": {"V 3d": 84, "S 3p": 14, "Br 4p": 1, "the rest": 2}}, "ground_state": {"method": "r²SCAN+rVV10", "program": "our DFT code", "energy_above_hull_meV_per_atom": 0, "magnetic_order": "antiferromagnetic"}, "notes_on_the_results": {"notes": ["Part of V 3d lies far down, among the s bands, which pull its lower mark down to −6.0 eV, so that isn't given as a value.", "Part of S 3p lies far down, among the s bands, which pull its lower mark down to −6.8 eV, so that isn't given as a value.", "The remaining notes are on the crystal's structure and ground state.", "In its magnetic order, a distortion shifts atoms by up to 0.03 Å, which is averaged out in the structure that is given."]}, "run_times": {"this_property": ["Our DFT code, r²SCAN+rVV10 single point with density of states (34 atoms, 36 k-points, 200-point k-mesh for the density of states, spin-polarised): 15 min on 16 vCPUs (Intel Xeon)."]}}